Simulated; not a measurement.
{"formula": "Cs6ZnFeO5", "space_group": "Cm", "property": "relaxed structure and formation energy", "method": {"name": "r²SCAN+U+rVV10 (U = 2.5 eV on Fe)", "program": "dft", "known_error": "On oxides and halides with a U in our tests, it missed measured formation enthalpies by 0.03 eV per atom and volumes by 2% on average. Its competing phases and elements may have used any of our builds. Put on one zero, their energies agreed within 0.13 meV per atom in nine of ten, but about one magnetic run in fifty ended in another state."}, "notes": ["A learned potential took the relaxation's first steps, and DFT finished it. No distortion of lower symmetry was looked for, except any that an order of spins or orbitals brings, so the crystal may be unstable against one.", "The hull is built from a list of measured and predicted phases of these elements, in the same method. Most of those were relaxed by a learned potential and then loosely by DFT, which in a few left the potential's cell as it was.", "The energies of the metals with a U, and of O₂, F₂ and Cl₂, each have a shift that is fitted to measured formation enthalpies.", "A label such as Cs1 counts that element's sites, in the structure's order.", "The formation energy is relative to bcc Cs, hcp Zn, Fe's fitted energy and O₂'s fitted energy.", "Our list of phases has no other structure of this formula, so none was compared.", "Its gap is called direct or indirect in the zone of the magnetic cell, which is twice as large as the crystal's primitive cell and folds its bands.", "In our tests on oxides, the gap in r²SCAN with a U missed measured ones by 0.5 eV on average, and was about as often too wide as too narrow.", "r²SCAN+U+rVV10 can choose the wrong magnetic order, or give one to a crystal that really has none."], "caution": "Some of these results are doubtful; see the notes after them.", "structure": {"cell": {"a": 7.392, "b": 12.234, "c": 7.233, "beta": 95.4}, "sites": [["Cs", "2a", 0, 0, 0], ["Cs", "2a", 0.294, 0, 0.628], ["Cs", "4b", 0.1308, 0.2584, 0.3187], ["Cs", "4b", 0.1409, 0.2883, 0.8185], ["Zn", "2a", 0.436, 0, 0.1439], ["Fe", "2a", 0.8298, 0, 0.5105], ["O", "2a", 0.6008, 0, 0.3657], ["O", "4b", 0.3429, 0.1322, 0.0439], ["O", "4b", 0.4401, 0.3694, 0.5929]], "relaxed_in": "r²SCAN+U+rVV10 (U = 2.5 eV on Fe)", "before_relaxation": {"source": "a calculated one from the Open Quantum Materials Database", "space_group": "Cm", "cell": {"a": 7.43, "b": 12.325, "c": 7.276, "beta": 95.25}, "sites": [["Cs", "2a", 0, 0, 0], ["Cs", "2a", 0.2916, 0, 0.625], ["Cs", "4b", 0.1347, 0.2593, 0.3157], ["Cs", "4b", 0.1389, 0.289, 0.8149], ["Zn", "2a", 0.4344, 0, 0.1412], ["Fe", "2a", 0.8295, 0, 0.5083], ["O", "2a", 0.5989, 0, 0.366], ["O", "4b", 0.3411, 0.1333, 0.0394], ["O", "4b", 0.4418, 0.3693, 0.5876]]}}, "values": {"formation_energy_eV_per_atom": -1.462, "energy_above_hull_meV_per_atom": 8, "band_gap_eV": 2.03, "gap_is_direct": false, "least_direct_gap_eV": 2.08, "density_g_per_cm3": 5.09, "volume_Å3_per_atom": 25.05, "magnetic_order": "antiferromagnetic", "kind_of_order_is_decided_in_this_method": false, "net_moment_μB_per_formula_unit": 0.0, "dimensions_of_bonding": 3, "is_polar": true, "nearest_neighbours_Å": {"Fe–O": 1.87, "Zn–O": 1.88, "Cs–O": 2.84}, "neighbours": {"Cs1": "4 O (2 at 3.00 and 2 at 3.34 Å) and 1 Zn at 3.29 Å [CsO₄, all to one side, with angles of 57, 65, 83 and 113°]", "Cs2": "5 O (2 at 3.06, 1 at 3.09 and 2 at 3.40 Å)", "Cs3": "5 O at 2.98 to 3.19 Å", "Cs4": "4 O at 2.84 to 3.04 Å [CsO₄, with angles of 95, 99, 106 and 142°]", "Zn": "3 O (2 at 1.88 and 1 at 1.92 Å) [ZnO₃ trigonal plane]", "Fe": "3 O (2 at 1.87 and 1 at 1.90 Å) [FeO₃ trigonal plane]", "O1": "1 Fe at 1.90 Å, 1 Zn at 1.92 Å (Fe–O–Zn 157°) and 3 Cs (2 at 2.99 and 1 at 3.09 Å)", "O2": "1 Zn at 1.88 Å and 6 Cs at 2.84 to 3.40 Å", "O3": "1 Fe at 1.87 Å and 6 Cs at 2.85 to 3.34 Å"}, "shortest_distances_of_other_pairs_Å": {"Cs–Fe": 3.46, "Cs–Cs": 3.61, "Zn–Fe": 3.75}, "lowest_mixture_of_other_formulas": [{"formula": "Cs6Fe2O5", "space_group": "Cm", "share_of_atoms": 0.5, "formation_energy_eV_per_atom": -1.474, "structure_is_from": "the Materials Project"}, {"formula": "Cs4ZnO3", "space_group": "P2_1/c", "share_of_atoms": 0.308, "formation_energy_eV_per_atom": -1.435, "structure_is_from": "the Materials Project"}, {"formula": "Cs2ZnO2", "space_group": "P2_1/c", "share_of_atoms": 0.192, "formation_energy_eV_per_atom": -1.515, "structure_is_from": "the Materials Project"}], "energy_above_that_mixture_meV_per_atom": 8}, "notes_on_the_results": {"notes": ["Through its 3 O, Zn shares a corner with 1 Fe. Through its 3 O, Fe shares a corner with 1 Zn. That count leaves out Cs.", "The magnetic order is undecided, since the lowest states are too close to rank with confidence. The spins lie 7.1 Å or more apart and hardly couple, so they would be paramagnetic at all but the lowest temperatures.", "The gap depends on the order: in r²SCAN+U+rVV10 and on the same k-points, another state, with a net moment of 4.0 μB per formula unit, has a gap that is 0.14 eV narrower.", "Occupations of the d shells' natural orbitals, out of 1 for each spin, with U = 2.5 eV on Fe: Fe, majority 1.00 × 2, 0.99 × 2, 0.95 and minority 0.82, 0.19, 0.17, 0.08, 0.07.", "The electrons with a U may settle in several states, and this is the lowest that a search found in this cell."]}, "run_times": {"relaxation_and_ground_state": ["The learned potential PET-OMat, first guess at the structure, which DFT may not use (13 atoms): 8 s on 4 vCPUs (AMD EPYC).", "r²SCAN+U+rVV10 single point, 8 runs (13 atoms): from 27 s (36 k-points, light settings) to 49 s (36 k-points, spin-polarised) on 4 vCPUs (Intel Xeon), summing to 5.0 min.", "r²SCAN+U+rVV10 single point, 11 runs (spin-polarised): from 14 s (13 atoms, 48 k-points, light settings) to 90 s (26 atoms, 64 k-points) on 16 vCPUs, summing to 5.1 min.", "r²SCAN+U+rVV10 search for the lowest filling of the orbitals, 2 runs (spin-polarised, light settings): 46 s (13 atoms, 8 k-points) and 72 s (26 atoms, 4 k-points) on 4 vCPUs (Intel Xeon).", "r²SCAN+U+rVV10 relaxation (13 atoms, 36 k-points, spin-polarised, 6 steps): 32 s on 16 vCPUs (AMD EPYC).", "r²SCAN+U+rVV10 single point with band energies, 2 runs (26 atoms, 64 k-points, spin-polarised): 2.2 min (bands at 29 k-points) and 2.6 min (bands at 76 k-points) on 16 vCPUs (Intel Xeon).", "Together these used 3.3 vCPU-hours."]}}